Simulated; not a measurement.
{"formula": "Hf2CTe", "space_group": "P6_3/mmc", "property": "Bader charges", "method": {"name": "r²SCAN, with Bader's analysis of the density", "program": "our DFT code", "known_error": "In our tests on over 100 crystals, our DFT code's and VASP's mean charges of an element differed by 0.01 e in the median, and by about 0.3 e at most, in perchlorates, where our DFT code's match a calculation with all the electrons."}, "notes": ["A Bader charge is not an oxidation state: in a salt it's usually smaller, and in an alloy it also counts how the atoms share the space.", "Our own script averages the atoms' charges, and gives any maximum of the density on a bond between two like atoms of a non-metal or metalloid to those atoms.", "Electrons between the atoms, as in an electride, count as an atom's unless the density has a maximum there.", "The values leave out spin–orbit coupling."], "values": {"mean_charges_e": {"Hf": 1.72, "C": -2.28, "Te": -1.17}, "mean_basin_volumes_Å3": {"Hf": 13.3, "C": 15.3, "Te": 28.2}}, "structure": {"cell": {"a": 3.52, "c": 13.094}, "sites": [["Hf", "4f", "1/3", "2/3", 0.5875], ["C", "2a", 0, 0, 0], ["Te", "2c", "1/3", "2/3", 0.25]], "relaxed_in": "r²SCAN", "starting_structure": "a calculated one from the Open Quantum Materials Database"}, "ground_state": {"method": "r²SCAN", "program": "our DFT code", "energy_above_hull_meV_per_atom": 23, "magnetic_order": "none"}, "run_times": {"this_property": ["Our DFT code, r²SCAN single point with Bader charges (8 atoms, 784 k-points): 26 s on 4 vCPUs (AMD EPYC)."]}}